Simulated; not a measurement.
{"formula": "Sr3MoO6", "space_group": "R-3", "property": "lattice thermal conductivity", "of": {"temperature_K": 600}, "method": {"name": "the phonons' Boltzmann equation with three-phonon, four-phonon and isotope scattering, and wave-like tunnelling between branches, on forces from r²SCAN", "program": "The DFT code, phono3py 4.13 and FourPhonon 1.3, with our own scripts for the force constants", "known_error": "In our test of r²SCAN near 300 K on 7 crystals with such strongly damped phonons, it was typically a factor of 1.4 from the measured value, and mostly too low."}, "notes": ["The crystal is taken as perfectly ordered, and any mixing of its elements on one kind of site, as in a solid solution, would usually lower the conductivity, and greatly if their masses differ widely.", "The conductivity is a mean over directions, for the perfect lattice as it is at 0 K, whether or not that survives to this temperature.", "The force constants were fitted to the forces in 70 randomly displaced supercells, with Born charges found by perturbation theory with r²SCAN.", "The strongest bonds set the cubic forces' share, which says little of a loosely held atom.", "The carriers' medians are weighted by the heat that each mode carries, and that of the free path needn't be the product of the other two. These medians follow whichever modes still carry the heat, so more scattering can raise them.", "Branches are counted from the lowest at each wavevector.", "The phonons' mesh has 375 wavevectors, and a listed mode's share of the heat is that of all its equivalent wavevectors together. The modes nearest Γ also stand for the longer waves that the mesh misses, so their shares, and those of the lowest frequencies, depend on the mesh.", "Tunnelling between branches is in the conductivity, and is left out of the shares of the heat and of the medians.", "An element's sites are numbered in the order in which the structure lists them.", "Wavevectors q are in the reciprocal axes of the conventional cell.", "The remaining notes are on the crystal's structure and ground state.", "The gap in r²SCAN is typically 20 to 30% too narrow, by our tests."], "caution": "Some of these results are doubtful; see the notes after them.", "values": {"conductivity_W_per_m_K": 2.8, "conductivity_by_axis_W_per_m_K": {"a": 2.9, "b": 2.9, "c": 2.4}, "isotopically_pure_conductivity_W_per_m_K": 2.8, "conductivity_in_100_nm_grains_W_per_m_K": 2.1, "conductivity_by_axis_within_one_100_nm_grain_W_per_m_K": {"a": 2.2, "b": 2.2, "c": 1.8}, "frequency_below_which_heat_is_carried_in_100_nm_grains_cm-1": {"50%": 54, "90%": 156}, "percent_of_heat_by_the_lowest_three_branches_in_100_nm_grains": 73, "lattice_thermal_diffusivity_mm2_per_s": 1.1, "isochoric_heat_capacity_MJ_per_m3_K": 2.45, "heat_carriers": {"median_free_path_nm": 29, "median_speed_km_per_s": 2.7, "median_lifetime_ps": 9.4, "percent_of_heat_capacity_that_carries_half_the_heat": 0.44}, "frequency_below_which_heat_is_carried_cm-1": {"50%": 47, "90%": 128}, "percent_of_heat_by_frequency_cm-1": {"0 to 20": 8, "20 to 40": 25, "40 to 60": 35, "60 to 80": 12, "80 to 100": 6, "100 to 120": 2, "120 to 140": 2, "140 to 160": 2, "160 to 180": 2, "over 180": 5}, "percent_of_heat_by_branch": {"1": 25, "2": 29, "3": 26, "4": 3, "5": 2, "6": 2, "7 to 60": 13}, "modes_that_carry_the_most_heat": [{"branch": 3, "at": "q = (1/5, 0, 0)", "equivalent_wavevectors": 6, "frequency_cm-1": 46, "speed_km_per_s": 5.7, "lifetime_ps": 16, "percent_of_heat": 9.3}, {"branch": 2, "at": "q = (1/5, 0, 0)", "equivalent_wavevectors": 6, "frequency_cm-1": 25, "speed_km_per_s": 3.2, "lifetime_ps": 30, "percent_of_heat": 5.7}, {"branch": 3, "at": "q = (0, 1/5, 1/5)", "equivalent_wavevectors": 6, "frequency_cm-1": 54, "speed_km_per_s": 5.5, "lifetime_ps": 10, "percent_of_heat": 4.4}, {"branch": 1, "at": "q = (1/5, 0, 0)", "equivalent_wavevectors": 6, "frequency_cm-1": 18, "speed_km_per_s": 2.3, "lifetime_ps": 39, "percent_of_heat": 3.8}, {"branch": 3, "at": "q = (1/5, 0, 1/5)", "equivalent_wavevectors": 6, "frequency_cm-1": 54, "speed_km_per_s": 5.3, "lifetime_ps": 8.7, "percent_of_heat": 3.6}, {"branch": 2, "at": "q = (1/5, 0, 1/5)", "equivalent_wavevectors": 6, "frequency_cm-1": 30, "speed_km_per_s": 3.1, "lifetime_ps": 23, "percent_of_heat": 3.2}, {"branch": 2, "at": "q = (0, 1/5, 1/5)", "equivalent_wavevectors": 6, "frequency_cm-1": 29, "speed_km_per_s": 3.0, "lifetime_ps": 20, "percent_of_heat": 2.7}, {"branch": 1, "at": "q = (1/5, 0, 1/5)", "equivalent_wavevectors": 6, "frequency_cm-1": 26, "speed_km_per_s": 2.7, "lifetime_ps": 23, "percent_of_heat": 2.4}], "heat_capacity_weighted_anharmonic_linewidth_percent_of_frequency": 5.7, "cubic_forces_at_classical_thermal_displacements_percent_of_harmonic": 23, "four_phonon_percent_of_heat_carrying_phonons_scattering": 9, "tunnelling_percent_of_conductivity": 19}, "structure": {"cell": {"a": 9.817, "c": 11.451}, "sites": [["Sr", "18f", 0.0411, 0.2698, 0.2052], ["Mo", "3a", 0, 0, 0], ["Mo", "3b", 0, 0, 0.5], ["O", "18f", 0.0259, 0.1709, 0.9014], ["O", "18f", 0.0255, 0.1763, 0.4069]], "relaxed_in": "r²SCAN", "starting_structure": "a calculated one from the Alexandria database"}, "ground_state": {"method": "r²SCAN", "program": "dft", "energy_above_hull_meV_per_atom": 27, "magnetic_order": "none"}, "notes_on_the_results": {"notes": ["The conductivity would be 8% higher without four-phonon scattering, and unchanged in the relaxation-time approximation.", "Our own correction for the longest sound waves, which phono3py's mesh samples poorly, gives 15% of the conductivity.", "The grains' walls are taken to scatter every phonon. The conductivity in grains includes 0.53 W/(m K) of tunnelling, which was calculated again with the walls' scattering added to the modes' widths. The values by axis within one grain include tunnelling.", "Tunnelling isn't calculated again for the mean values without four-phonon scattering and with one isotope of each element, but is held at 0.53 W/(m K).", "By the fitted force constants, the lowest optical mode at Γ is 84 cm⁻¹, with 76% of its kinetic energy on Sr, 12% on O and 11% on Mo; and the lowest mode of the waves that double the cell, at q = (1/2, 0, 1/2), is 59 cm⁻¹, with 63% of its kinetic energy on Sr, 21% on Mo (21% on Mo2) and 16% on O (14% on O2). A mode can be low because its atoms are heavy, so these shares needn't show which atom is held most loosely.", "At 600 K its phonons are strongly damped. Heat then also shifts their frequencies, which is left out, and can change the value by a third or more.", "A separate calculation of its harmonic spectrum, by frozen waves, found no imaginary mode at its own wavevectors.", "The remaining notes are on the crystal's structure and ground state.", "The crystal lies 27 meV per atom above another structure of this formula, one built by analogy with a form of Sr₃WO₆, in space group P1."]}, "run_times": {"this_property": ["Drawing of randomly displaced supercells: 2 s on 4 vCPUs (Intel Xeon).", "r²SCAN single point, 62 runs: from 8 s (100 atoms, 2 k-points) to 28 s (100 atoms, 2×2×2 k-mesh) on 16 vCPUs, summing to 14 min.", "r²SCAN single point, 12 runs (60 atoms, 4 k-points): 18 to 24 s each on 4 vCPUs (AMD EPYC), summing to 4.4 min.", "r²SCAN DFPT permittivity and Born charges with their ground state (20 atoms, 54 k-points, further k-points of its own for the field's response): 16 s on 16 vCPUs (AMD EPYC).", "phono3py and FourPhonon, phonon Boltzmann transport with three-phonon scattering and randomly sampled four-phonon processes, after a fit of force constants to given forces (20 atoms, 375 three-phonon q-points): 4.7 min on 16 vCPUs (AMD EPYC).", "Together these used 5.4 vCPU-hours."]}}